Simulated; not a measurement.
{"formula": "Ba4Sb2O9", "space_group": "P6_3/m", "property": "spin–orbit splittings at the band edges", "method": {"name": "r²SCAN with spin–orbit coupling", "program": "dft", "known_error": "In our tests on 11 semiconductors with no atom heavier than tellurium, r²SCAN's split-off energies were typically 5% under the measured ones (in Carrier and Wei, arXiv:cond-mat/0403409), while its gaps are usually too narrow, and its spin splittings have had only one test against measurement (Sakano et al., arXiv:1205.3005)."}, "notes": ["The bands, and so the gap, were made self-consistent with spin–orbit coupling, with no atom moved.", "The crystal has an inversion, which with time reversal keeps every level twofold, so no band's spins are split.", "The remaining notes are on the crystal's structure and ground state.", "The gap in r²SCAN is typically 20 to 30% too narrow, by our tests."], "structure": {"cell": {"a": 6.102, "c": 16.468}, "sites": [["Ba", "2a", 0, 0, 0.25], ["Ba", "2b", 0, 0, 0], ["Ba", "4f", "1/3", "2/3", 0.1258], ["Sb", "4f", "1/3", "2/3", 0.6613], ["O", "6h", 0.4785, 0.0497, 0.25], ["O", "12i", 0.1104, 0.3529, 0.6072]], "relaxed_in": "r²SCAN", "starting_structure": "a guess, made by putting other elements into another crystal's structure, and relaxing or resizing it with learned potentials"}, "values": {"r²SCAN_gap_without_the_coupling_eV": 3.95, "r²SCAN_gap_with_the_coupling_eV": 3.95, "valence_top_at": "L", "conduction_bottom_at": "Γ", "valence_spin_splitting_meV": 0, "valence_spin_splitting_coefficient_α_eV_Å": 0, "conduction_spin_splitting_meV": 0, "conduction_spin_splitting_coefficient_α_eV_Å": 0}, "ground_state": {"method": "r²SCAN", "program": "dft", "energy_above_hull_meV_per_atom": 0, "magnetic_order": "none"}, "notes_on_the_results": {"notes": ["Without the coupling, neither edge is a threefold level that lies clear of the other bands, so no split-off energy is given."]}, "run_times": {"this_property": ["r²SCAN+SOC single point with band energies (30 atoms, 32 k-points, with a search for the band edges over many further k-points): 40 s on 16 vCPUs (AMD EPYC)."]}}